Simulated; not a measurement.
{"material": "amorphous Al₆₅Hf₃₅ oxide", "family": "amorphous high-κ oxides", "design": {"base": "Hf", "second": "Al", "second_percent": 65, "third": null, "third_percent": 0, "fourth": null, "fourth_percent": 0, "nitrogen": 0}, "nominal_atomic_percent": {"Al": 24.3, "Hf": 13.08, "O": 62.62}, "method": "The learned potential PET-MAD-S 1.6 cooled 6 melts of about 99 atoms (starting temperature 4000 to 4300 K) at 89 to 95 K/ps, with its pressure corrected to DFT's, to 45% of their starting temperature, and then to 300 K in a few ps. r²SCAN+rVV10 then relaxed each glass's atoms and volume at 0 K. Springs kept the hot anions from pairing. So fast a quench leaves more disorder than a real glass has, and the composition may really crystallise or unmix. VASP then calculated the cells in r²SCAN+rVV10 at one k-point, without spin. A cell counts as relaxed if no force is over 0.15 eV/Å. A learned potential proposes how the ions follow a strain or a field, and directions in which it slides are pinned. That can leave one cell's modulus a fifth too high. The moduli are Voigt's averages, an upper bound. Neighbours are counted within 1.32 times the cation's usual distance to its three nearest anions, and their means are over the cations. The mean bond length averages each kind of bond's median. The formation energy is from the elements' crystals and molecules, whose runs had their own cutoff and k-meshes, with no correction. The electrons' responses are plain r²SCAN's. The spectrum is of independent electrons on a finer mesh, with the empty bands raised by HSE06's shift. Tauc's line is fitted where α is 30,000 to 200,000 per cm, and no gap is given where it ends well below the cells' lowest transitions. The index is at 633 nm, from ε∞ in a finite field, with that spectrum's dispersion.", "check_against_measurements": {"summary": "Against measurements on dense films and bulk glasses of oxides and oxynitrides, this method's mean error, and its root-mean-square error in a change, were: density 1% low and 5% (45 cases); Young's modulus 18% low and 21% (29 cases); index 1% high and 3% (34 cases); dielectric constant κ 3% low and 37% (76 cases); Tauc gap 13% low and 23% (31 cases, and 1 with no value). Over amorphous materials of all sorts, they were 1% high and 2% for 50 bond lengths, and 1% high and 13% for 53 coordination numbers. No formation energy or thermal conductivity was compared.", "properties": {"density": {"bar": "met", "least_change_taken_as_resolved": "12%"}, "Young's modulus": {"bar": "missed, with an error in a change of 21% (23% among films), against a bar of 11% and 64% for predicting no change", "least_change_taken_as_resolved": "26%"}, "refractive index": {"bar": "missed, with an error in a change of 4.1% among films, against a bar of 3.5% and 19% for predicting no change", "least_change_taken_as_resolved": "7%"}, "dielectric constant κ": {"bar": "missed, with an error in a change of 37% (45% among films), against a bar of 15% and 90% for predicting no change", "least_change_taken_as_resolved": "57%"}, "Tauc gap": {"bar": "missed, with an error in a change of 23%, against a bar of 9% and 39% for predicting no change", "least_change_taken_as_resolved": "26%"}, "mean bond length": {"bar": "missed, with an error in a change of 2.7% among films, against a bar of 2% and 22% for predicting no change", "least_change_taken_as_resolved": "4%"}, "mean coordination number": {"bar": "missed, with an error in a change of 13% (15% among films), against a bar of 10% and 69% for predicting no change", "least_change_taken_as_resolved": "17%"}}}, "density_g_per_cm3": {"mean": 5.863, "standard_error": 0.036, "cells": 6}, "youngs_modulus_gpa": {"mean": 147.137, "standard_error": 6.643, "cells": 6}, "refractive_index": {"mean": 1.85, "standard_error": 0.007, "cells": 4}, "static_dielectric_constant": {"mean": 12.325, "standard_error": 0.543, "cells": 4}, "tauc_gap_ev": {"mean": 5.788, "standard_error": 0.046, "cells": 4}, "mean_coordination": {"mean": 5.203, "standard_error": 0.036, "cells": 6}, "mean_bond_length_angstrom": {"mean": 1.933, "standard_error": 0.004, "cells": 6}, "formation_energy_ev_per_atom": {"mean": -3.401, "standard_error": 0.006, "cells": 6}, "reuss_lower_bound_on_youngs_modulus_gpa": 123.512, "neighbours": {"Al": {"O": {"number": 4.646, "median_distance_angstrom": 1.812}}, "Hf": {"O": {"number": 6.231, "median_distance_angstrom": 2.101}}, "O": {"Al": {"number": 1.798, "median_distance_angstrom": 1.812}, "Hf": {"number": 1.306, "median_distance_angstrom": 2.101}}}, "spectrum": {"note": "Near and below the gap it includes the defect states that so fast a quench leaves.", "photon_energy_ev": [4.8, 5.3, 5.8, 6.3, 6.8, 7.3, 7.8, 8.3, 8.8], "epsilon_2": [0.0, 0.0, 0.028, 0.21, 0.691, 1.545, 2.447, 3.009, 3.206]}, "notes_on_the_results": {"remarks": ["HSE06's highest filled and lowest empty levels at Γ, which may be a defect's, lie 5.52, 5.61, 5.54, 5.35 eV apart in the cells. It puts the six levels on each side of the gap 1.16 eV further apart, on average, than r²SCAN does.", "Tauc's line is fitted to the cells' mean r²SCAN spectrum of independent electrons, raised by that much, where α is 30,000 to 200,000 cm⁻¹. α first reaches 10,000 cm⁻¹ at 6.00 eV and 100,000 cm⁻¹ at 6.80 eV.", "The cells' own indices are 1.870, 1.838, 1.845, 1.847, and those cells' mean density is 5.866 g/cm³."]}, "run_times": ["melt and quench on the learned potential PET-MAD-S 1.6, 6 runs (99 atoms): 6,459 to 6,876 s each on 4 vCPUs (AMD EPYC).", "r²SCAN+rVV10 relaxation in VASP, 6 runs (99 atoms): 202 to 462 s each on 16 vCPUs (AMD EPYC, Intel Xeon).", "r²SCAN response to a field in VASP, 4 runs (99 atoms): 540 to 1,547 s each on 16 vCPUs (AMD EPYC, Intel Xeon).", "r²SCAN+rVV10 force constants in VASP, 4 runs (99 atoms): 486 to 800 s each on 16 vCPUs (AMD EPYC, Intel Xeon).", "r²SCAN+rVV10 elastic constants in VASP, 6 runs (99 atoms): 595 to 1,334 s each on 16 vCPUs (AMD EPYC, Intel Xeon).", "HSE06 levels in VASP, 4 runs (99 atoms): 114 to 201 s each on 16 vCPUs (AMD EPYC).", "r²SCAN optical spectrum in VASP, 4 runs (99 atoms): 350 to 662 s each on 16 vCPUs (AMD EPYC, Intel Xeon)."]}